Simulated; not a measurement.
{"formula": "Sr2CoPoO6", "space_group": "P2_1/c", "property": "effective masses", "method": {"name": "r²SCAN+U without spin–orbit coupling or phonons, as the bare bands' conductivity masses, averaged over each edge's carriers at 300 K", "program": "The DFT code and BoltzTraP2 26.3.1", "known_error": "We have no test on magnets, whose masses depend strongly on the functional and the U."}, "notes": ["A carrier's mass is the harmonic mean over directions.", "The distance to the next band is the least at one k-point, among the states within 0.1 eV of the edge.", "The masses are averaged over magnetic domains.", "Spin–orbit coupling on its heavy atoms can change the masses markedly.", "The moments are held in their order, which a real crystal may have lost at 300 K. Another order, even of nearly the same energy, can halve or double a heavy mass.", "These masses can depend strongly on the U, and with the same U two codes differed by a quarter in one of our tests. Real carriers in such a crystal may hop as small polarons, which are left out.", "The remaining notes are on the crystal's structure and ground state.", "Rough estimates, from structures that learned potentials relaxed, put some other structures of this formula higher, and DFT didn't calculate them.", "Nearly all the compounds of Po from which the hull is built are copies of like elements' compounds, so a missing competing phase is likelier than usual.", "In our tests on oxides, the gap in r²SCAN with a U missed measured ones by 0.5 eV on average, and was about as often too wide as too narrow.", "r²SCAN+U can choose the wrong magnetic order, or give one to a crystal that really has none."], "caution": "Some of these results are doubtful; see the notes after them.", "structure": {"cell": {"a": 5.744, "b": 5.758, "c": 9.926, "beta": 125.26}, "sites": [["Sr", "4e", 0.243, 0.0307, 0.7495], ["Co", "2a", 0, 0, 0], ["Po", "2d", 0.5, 0, 0.5], ["O", "4e", 0.1812, 0.2133, 0.4637], ["O", "4e", 0.2503, 0.7176, 0.4625], ["O", "4e", 0.3223, 0.016, 0.2517]], "relaxed_in": "r²SCAN+U (U = 2.3 eV on Co)", "starting_structure": "a guess, made by putting other elements into another crystal's structure, with its cell estimated from like compounds, by learned potentials and a fit to DFT's volumes"}, "values": {"electron_mass_mₑ": 0.63, "electron_masses_by_direction_mₑ": {"along b": 0.53, "at 10° from the normal to the ab plane": 0.66, "at 10° from a": 0.72}, "electron_density_of_states_mass_mₑ": 0.62, "effective_density_of_conduction_states_at_300_K_per_cm3": 1.2e+19, "distance_to_the_next_conduction_band_of_its_spin_eV": 1.06, "hole_mass_mₑ": 1.4, "hole_masses_by_direction_mₑ": {"normal to the ab plane": 1.1, "along a": 1.7, "along b": 1.7}, "hole_density_of_states_mass_mₑ": 2.5, "effective_density_of_valence_states_at_300_K_per_cm3": 1e+20, "distance_to_the_next_valence_band_of_its_spin_eV": 0.01}, "ground_state": {"method": "r²SCAN+U", "program": "dft", "energy_above_hull_meV_per_atom": 20, "magnetic_order": "antiferromagnetic"}, "notes_on_the_results": {"notes": ["The gap of these bands, 0.62 eV, is well under HSE06's, 1.15, but HSE06 can overstate the gaps of such compounds, so either may be the nearer.", "The magnetic cell is twice as large as the crystal's primitive cell. That folds the bands, so the next band can be the same one, brought from another wavevector.", "The remaining notes are on the crystal's structure and ground state.", "The ground state's band edges weren't searched for again with spin–orbit coupling, so its gap with that may be too wide."]}, "run_times": {"this_property": ["r²SCAN+U single point with band energies, 8 runs (40 atoms, 90 k-points, spin-polarised): from 97 s (bands at 50 k-points) to 11 min (bands at 269 k-points) on 16 vCPUs, summing to 52 min.", "BoltzTraP2, band interpolation and Boltzmann transport (40 atoms, 12 bands, 622 irreducible k-points): 33 s on 4 vCPUs (AMD EPYC).", "Together these used 14 vCPU-hours."]}}